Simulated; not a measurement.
{"formula": "Ag2Au8Si", "space_group": "Imm2", "property": "relaxed structure and formation energy", "method": {"name": "r²SCAN", "program": "dft", "known_error": "On alloys and other crystals with few anions or none in our tests, it missed measured formation enthalpies by 0.05 eV per atom and volumes by 1.5% on average. Its competing phases and elements may have used any of our builds. Put on one zero, their energies agreed within 0.13 meV per atom in nine of ten, but about one magnetic run in fifty ended in another state."}, "notes": ["The values with spin–orbit coupling rest on a further run, with no atom moved. All the others leave it out.", "The hull is built from a list of measured and predicted phases of these elements, in the same method. Most of those were relaxed by a learned potential and then loosely by DFT, which in a few left the potential's cell as it was.", "In our tests the cohesive energies of 22 transition metals missed by 0.4 eV per atom on average, and a compound carries its elements' errors in proportion.", "The states at the Fermi level are averaged over about 0.1 eV.", "A label such as Au1 counts that element's sites, in the structure's order.", "The formation energy is relative to fcc Ag, fcc Au and diamond Si.", "Our list of phases has no other structure of this formula, so none was compared."], "structure": {"cell": {"a": 5.999, "b": 13.581, "c": 4.788}, "sites": [["Ag", "4d", 0, 0.3121, 0], ["Au", "4c", 0.2602, 0, 0.4746], ["Au", "4d", 0, 0.1896, 0.4978], ["Au", "8e", 0.2355, 0.3711, 0.5007], ["Si", "2a", 0, 0, 0.8789]], "relaxed_in": "r²SCAN", "before_relaxation": {"source": "a calculated one from the Alexandria database", "space_group": "Cm", "cell": {"a": 7.605, "b": 13.956, "c": 4.789, "beta": 127.91}, "sites": [["Ag", "4b", 0, 0.1866, 0], ["Au", "2a", 0.2363, 0, 0.2591], ["Au", "2a", 0.7494, 0, 0.7761], ["Au", "4b", 0.0012, 0.3106, 0.5028], ["Au", "4b", 0.2392, 0.1298, 0.7367], ["Au", "4b", 0.263, 0.3694, 0.2642], ["Si", "2a", 0.5001, 0, 0.1033]]}}, "values": {"formation_energy_eV_per_atom": -0.011, "energy_above_hull_meV_per_atom": 37, "cohesive_energy_eV_per_atom": 3.45, "band_gap_eV": 0.0, "states_at_fermi_level_per_eV_per_atom": 0.2, "unenhanced_sommerfeld_coefficient_mJ_per_K2_per_mol_of_atoms": 0.47, "density_g_per_cm3": 15.49, "volume_Å3_per_atom": 17.73, "magnetic_order": "none", "formation_energy_with_spin_orbit_eV_per_atom": -0.01, "band_gap_with_spin_orbit_eV": 0.0, "states_at_fermi_level_with_spin_orbit_per_eV_per_atom": 0.21, "dimensions_of_bonding": 3, "is_polar": true, "nearest_neighbours_Å": {"Au–Si": 2.43, "Au–Au": 2.83, "Ag–Au": 2.89}, "neighbours": {"Ag": "12 Au at 2.89 to 3.00 Å [anticuboctahedron]", "Au1": "1 Si at 2.49 Å, 8 Au at 2.87 to 3.12 Å and 2 Ag at 2.93 Å", "Au2": "8 Au at 2.84 to 3.01 Å, 4 Ag (1 at 2.91, 1 at 2.92 and 2 at 3.00 Å) and 1 Si at 3.16 Å", "Au3": "1 Si at 2.43 Å, 6 Au at 2.83 to 3.07 Å and 3 Ag (1 at 2.89, 1 at 2.90 and 1 at 2.95 Å)", "Si": "8 Au (4 at 2.43, 2 at 2.49 and 2 at 3.16 Å)"}, "lowest_mixture_of_other_formulas": [{"formula": "AgAu3", "space_group": "Pm-3m", "share_of_atoms": 0.727, "formation_energy_eV_per_atom": -0.06, "structure_is_from": "the Materials Project"}, {"formula": "Au4Si", "space_group": "I-42m", "share_of_atoms": 0.227, "formation_energy_eV_per_atom": -0.019, "structure_is_from": "OQMD"}, {"formula": "Si", "share_of_atoms": 0.045}], "energy_above_that_mixture_meV_per_atom": 37}, "notes_on_the_results": {"notes": ["DFT reaches this structure both by itself and after a learned potential has taken the relaxation's first steps. No distortion of lower symmetry was looked for, except any that an order of spins or orbitals brings, so the crystal may be unstable against one.", "The crystal's relaxation began in space group Cm with 11 atoms in the primitive cell, and ended within 0.03 Å of the higher symmetry of space group Imm2.", "No lower state came from starting with parallel spins."]}, "run_times": {"relaxation_and_ground_state": ["The learned potential PET-MAD, first guess at the structure, which DFT may not use (11 atoms): 11 s on 4 vCPUs (AMD EPYC).", "r²SCAN single point, 3 runs (11 atoms): from 16 s (192 k-points, light settings) to 27 s (54 k-points, spin-polarised) on 4 vCPUs (AMD EPYC), summing to 69 s.", "r²SCAN single point, 2 runs (11 atoms, 192 k-points, spin-polarised, light settings): 13 to 14 s each on 16 vCPUs (AMD EPYC).", "r²SCAN relaxation, 3 runs (11 atoms): from 12 s (72 k-points, 4 steps) to 53 s (480 k-points, 5 steps) on 16 vCPUs (AMD EPYC), summing to 92 s.", "r²SCAN single point with band energies (11 atoms, 250 k-points, bands at 346 k-points): 42 s on 16 vCPUs (AMD EPYC).", "r²SCAN single point with density of states (11 atoms, 128 k-points, 1,024-point k-mesh for the density of states): 22 s on 16 vCPUs (AMD EPYC).", "r²SCAN+SOC single point with density of states (11 atoms, 128 k-points, 1,024-point k-mesh for the density of states): 85 s on 16 vCPUs (AMD EPYC).", "Together these used 77 vCPU-minutes."]}}